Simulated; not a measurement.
{"formula": "Pr2NiO4", "space_group": "Cmce", "property": "lattice thermal conductivity", "of": {"temperature_K": 300}, "method": {"name": "harmonic phonons by finite displacements in r²SCAN+U", "program": "Our DFT code for the forces and phonopy 4.13 for the interpolation, with our own scripts for the force constants and sums", "known_error": "In our tests of r²SCAN, 11 of 136 crystals with a measured structure had an imaginary mode, and in 7 crystals whose lowest mode was at 20i to 73i cm⁻¹, VASP's lay within 9 cm⁻¹ of it."}, "notes": ["Wavevectors q are in the reciprocal axes of the conventional cell. After ≡ comes the shortest equivalent one.", "Our tests of these vibrations against measurement had no crystal with a partly filled 4f shell in the core.", "The remaining notes are on the crystal's structure and ground state.", "Pr is calculated as trivalent, with its 4f electrons held in the core, so their moment and levels are left out. Its PAW file is pslibrary's, regenerated with an added f projector that was set by agreement with VASP.", "Pr's filled 4f level can really lie above the anions' bands, and narrow the gap greatly.", "In our tests on oxides of divalent Mn or Ni, the gap in r²SCAN with a U was mostly too narrow, by up to 1.8 eV.", "r²SCAN+U can choose the wrong magnetic order, or give one to a crystal that really has none."], "caution": "Some of these results are doubtful; see the notes after them.", "values": {"conductivity_W_per_m_K": null}, "structure": {"cell": {"a": 5.401, "b": 12.328, "c": 5.614}, "sites": [["Pr", "8f", 0, 0.1362, 0.4849], ["Ni", "4a", 0, 0, 0], ["O", "8e", 0.25, 0.4849, 0.25], ["O", "8f", 0, 0.1775, 0.0576]], "relaxed_in": "r²SCAN+U (U = 2.4 eV on Ni)", "starting_structure": "a measured one from the Crystallography Open Database"}, "ground_state": {"method": "r²SCAN+U", "program": "our DFT code", "energy_above_hull_meV_per_atom": 11, "magnetic_order_without_4f_moments": "antiferromagnetic"}, "notes_on_the_results": {"notes": ["No conductivity was calculated, since the Boltzmann equation needs every phonon to be real.", "There are imaginary modes at 1 of the 6 wavevectors that were calculated. The lowest calculated mode is 40i cm⁻¹ at the zone-boundary point q = (1, 0, 0) ≡ (0, 1, 0). It has 63% of its kinetic energy on O and 37% on Pr, and moves the atoms mostly along a. O moves furthest. So the crystal would distort at 0 K, unless zero-point motion prevents it. Heat can make such a structure stable, which harmonic phonons can't show."]}, "run_times": {"this_property": ["Our DFT code, r²SCAN+U single point, 62 runs (spin-polarised): from 15 s (14 atoms, 128 k-points) to 2.5 min (28 atoms, 64 k-points) on 16 vCPUs, summing to 65 min.", "Our DFT code, PBEsol+U single point (14 atoms, 48 k-points, spin-polarised): 27 s on 4 vCPUs (Intel Xeon).", "Our DFT code, PBEsol+U single point (14 atoms, 200 k-points, spin-polarised): 13 s on 16 vCPUs (AMD EPYC).", "Our DFT code, PBEsol+U relaxation (14 atoms, 48 k-points, spin-polarised, 7 steps): 29 s on 16 vCPUs (AMD EPYC).", "Our DFT code, PBEsol+U single point with band energies, 4 runs (14 atoms, 200 k-points, spin-polarised): from 9 s (bands at 10 k-points) to 23 s (bands at 20 k-points) on 16 vCPUs, summing to 70 s.", "Our DFT code, PBEsol+U DFPT permittivity and Born charges with their ground state (14 atoms, 48 k-points, 192-point k-mesh for the field's response in a reduced basis, spin-polarised): 99 s on 16 vCPUs (AMD EPYC).", "phonopy, phonon spectrum and thermal properties from given force constants (14 atoms): 5 s on 4 vCPUs (AMD EPYC).", "phonopy, phonon density of states from given force constants (14 atoms): 3 s on 4 vCPUs (AMD EPYC).", "Together these used 18 vCPU-hours."]}}